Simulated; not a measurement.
{"formula": "BaCuTeF", "space_group": "P4/nmm", "property": "relaxed structure and ground state", "method": {"name": "r²SCANh", "program": "dft", "in_general": "The crystal is relaxed with density functional theory in a plane-wave PAW code, using r²SCANh, a hybrid of r²SCAN with a tenth of exact exchange, with spin. DFT starts from a learned potential's guess (PET-MAD or PET-OMat) where that lies near the starting structure, and from the starting structure too where the guess goes far. A few collinear magnetic orders are tried wherever a moment survives, and the relaxation keeps the starting symmetry unless such an order lowers it. All this is at 0 K, for perfectly ordered crystals, without zero-point energy, spin–orbit coupling, a Hubbard U or long-range dispersion forces. Here r²SCAN relaxes each crystal first and searches its magnetic orders. r²SCANh then relaxes it again on a coarser k-mesh, and its energy is corrected to the usual mesh by the change that r²SCAN shows between the two. That leaves an error of about 2 meV per atom in an insulator, and up to 20 in a metal. Where both functionals give a crystal no moments and a gap of over 0.15 eV, and r²SCAN shows that the coarser mesh displaces its structure, that is corrected in the same way.", "caveats": ["Spin–orbit coupling, which is left out, may narrow this gap. In our tests on 257 tellurides, pooled over methods from PBE and r²SCAN to hybrids and G₀W₀, it took 0.2 eV off the gap in the median, and up to 0.6."]}, "structure": {"origin_choice": 2, "cell": {"a": 4.422, "c": 9.417}, "sites": [["Ba", "2c", 0.25, 0.25, 0.3439], ["Cu", "2a", 0.75, 0.25, 0], ["Te", "2c", 0.25, 0.25, 0.8395], ["F", "2b", 0.75, 0.25, 0.5]], "relaxed_in": "r²SCANh", "starting_structure": "a calculated one from the Materials Project", "before_relaxation": {"space_group": "P4/nmm", "origin_choice": 2, "cell": {"a": 4.449, "c": 9.527}, "sites": [["Ba", "2c", 0.25, 0.25, 0.3412], ["Cu", "2a", 0.75, 0.25, 0], ["Te", "2c", 0.25, 0.25, 0.8409], ["F", "2b", 0.75, 0.25, 0.5]]}}, "values": {"volume_Å3_per_atom": 23.02, "density_g_per_cm3": 6.27, "formation_energy_eV_per_atom": -2.21, "band_gap_eV": 1.88, "least_direct_gap_eV": 1.88, "magnetic_order": "none"}, "notes_on_the_results": {"notes": ["Relaxed BaCuTeF: space group P4/nmm, 8 atoms in the primitive cell, 23.02 Å³ per atom, 6.27 g/cm³", "Neighbours: Ba has 4 F at 2.66 Å and 4 Te at 3.57 Å [BaF₄Te₄ square antiprism]. Cu has 4 Te at 2.68 Å and 4 Cu at 3.13 Å [CuTe₄ tetrahedron]. Te has 4 Cu at 2.68 Å and 4 Ba at 3.57 Å. F has 4 Ba at 2.66 Å. The shortest Ba–Cu distance is 3.92 Å.", "Formation energy: −2.210 eV per atom, from bcc Ba (space group Im-3m), fcc Cu (space group Fm-3m), trigonal Te (space group P3_121) and F₂ molecules.", "Magnetism: no moments.", "r²SCAN had relaxed the crystal to 23.01 Å³ per atom.", "Band gap (r²SCANh): 1.88 eV, direct, at Γ. Spin–orbit coupling, which is left out, may narrow this gap. In our tests on 257 tellurides, pooled over methods from PBE and r²SCAN to hybrids and G₀W₀, it took 0.2 eV off the gap in the median, and up to 0.6. On this structure r²SCAN's gap is 1.24 eV, and direct."]}, "run_times": {"this_calculation": ["r²SCAN single point, 4 runs (8 atoms): from 5 s (36 k-points) to 12 s (196 k-points) on 4 vCPUs (AMD EPYC), summing to 35 s.", "r²SCAN relaxation (8 atoms, 75 k-points, 5 steps): 10 s on 4 vCPUs (AMD EPYC).", "r²SCANh relaxation (8 atoms, 36 k-points, 3 steps): 24 s on 16 vCPUs (Intel Xeon).", "r²SCAN single point with band energies, 2 runs (8 atoms, 75 k-points): 5 s (bands at 3 k-points) and 15 s (bands at 58 k-points) on 4 vCPUs (AMD EPYC).", "r²SCANh single point (8 atoms, 72 k-points): 22 s on 16 vCPUs (Intel Xeon).", "Together these used 17 vCPU-minutes."]}}